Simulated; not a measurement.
{"material": "amorphous Ge₃₂Sb₃₀Se₁₉Te₁₉", "family": "selector and phase-change alloys", "design": {"base": "Ge", "second": "Se", "second_percent": 19, "third": "Te", "third_percent": 19, "fourth": "Sb", "fourth_percent": 30}, "nominal_atomic_percent": {"Ge": 32.0, "Sb": 30.0, "Se": 19.0, "Te": 19.0}, "method": "One cell of this glass, which learned potentials quenched from the melt and DFT then relaxed. One cell's values scatter about the glass's. The melts were cooled under a load, which was chosen to bring six trial glasses near their measured densities. So fast a quench leaves more disorder than a real glass has, and the composition may really crystallise or unmix. The cells were relaxed in r²SCAN+rVV10 at one k-point, without spin, first by VASP and then more tightly by our DFT code, which moved this cell's atoms by up to 0.04 Å. The density, the neighbours, the spectrum and HSE06's levels are our DFT code's, of the cells as it left them. The moduli, the formation energy and any dielectric constant are VASP's, of the cells as VASP had left them. A cell counts as relaxed if no force is over 0.15 eV/Å. A learned potential proposes how the ions follow a strain or a field, and directions in which it slides are pinned. That can leave one cell's modulus a fifth too high. The moduli are Voigt's averages, an upper bound. Neighbours are counted within 0.4 Å of the sum of their covalent radii but not across four-membered rings, and their means are over the atoms. The mean bond length averages each kind of bond's median. The formation energy is from the elements' crystals and molecules, whose runs had their own cutoff and k-meshes, with no correction. The electrons' responses are plain r²SCAN's. The spectrum is our DFT code's, of independent electrons on a 2×2×2 mesh, with the empty bands raised by HSE06's shift. Tauc's line is fitted where α is 100,000 to 400,000 per cm. The index is at 1550 nm, from that spectrum alone. The index leaves out the defects' absorption, below the Tauc gap or under 0.25 eV in r²SCAN. A nearly gapless cell's index can be a fifth from the others'. In plain r²SCAN this cell's gap is 0.25 eV at Γ, but 0.03 eV on the spectrum's mesh, so a gap at Γ overstates its band gap.", "check_against_measurements": {"summary": "Against measurements on chalcogenide films and glasses, this method's mean error, and its root-mean-square error in a change, were: density 3% low and 4% (32 cases, and 1 with no value); Young's modulus 14% low and 20% (32 cases); index 7% high and 11% (18 cases); dielectric constant κ 4% high and 24% (8 cases, and 2 with no value); Tauc gap 22% low and 29% (27 cases). Over amorphous materials of all sorts, they were 1% high and 2% for 50 bond lengths, and 1% high and 13% for 53 coordination numbers. Between like materials the Tauc gap did no better than predicting no change. There were too few cases to judge dielectric constant κ. No formation energy or thermal conductivity was compared. The check didn't have our DFT code's relaxation, spectra and levels, so the errors with those are untested.", "properties": {"density": {"bar": "met", "least_change_taken_as_resolved": "10%"}, "Young's modulus": {"bar": "missed, with an error in a change of 20%, against a bar of 13% and 44% for predicting no change", "least_change_taken_as_resolved": "22%"}, "refractive index": {"bar": "missed, with an error in a change of 11%, against a bar of 3.5% and 22% for predicting no change", "least_change_taken_as_resolved": "13%"}, "mean bond length": {"bar": "missed, with an error in a change of 2.7% among films, against a bar of 2% and 22% for predicting no change", "least_change_taken_as_resolved": "4%"}, "mean coordination number": {"bar": "missed, with an error in a change of 13% (15% among films), against a bar of 10% and 69% for predicting no change", "least_change_taken_as_resolved": "17%"}}, "failed": {"Tauc gap, between like materials": "an error in a change of 29%, against a bar of 9% and 24% for predicting no change"}}, "atoms_in_the_cell": {"Ge": 32, "Sb": 30, "Se": 19, "Te": 19}, "density_g_per_cm3": 5.488, "youngs_modulus_gpa": null, "mean_coordination": 3.04, "mean_bond_length_angstrom": 2.667, "formation_energy_ev_per_atom": 0.012, "refractive_index": 4.746, "tauc_gap_ev": null, "bulk_modulus_gpa": null, "shear_modulus_gpa": null, "hse06_gap_between_levels_at_gamma_ev": 0.369, "failures": ["It gave no response to a field. As VASP had left it, its gap in r²SCAN is under 0.25 eV, which is too narrow for a finite field."], "structure_from_the_learned_potential": {"cubic_cell_side_angstrom": 14.388, "positions_angstrom": {"Ge": [[3.77, 9.489, 7.7], [3.842, 1.283, 4.612], [6.82, 12.6, 12.761], [5.292, 10.368, 4.329], [12.839, 0.082, 0.502], [10.74, 8.96, 10.561], [0.997, 6.24, 6.918], [12.171, 12.884, 13.164], [5.271, 3.036, 8.022], [7.369, 5.42, 13.413], [1.608, 11.053, 13.718], [0.616, 13.68, 3.622], [12.858, 2.974, 11.982], [7.043, 1.574, 4.961], [11.472, 13.626, 10.94], [13.373, 12.65, 2.125], [13.467, 6.548, 10.442], [10.124, 0.267, 7.693], [6.795, 1.855, 13.515], [5.002, 8.658, 11.958], [10.881, 9.904, 2.107], [7.114, 8.749, 0.862], [7.474, 2.195, 11.033], [13.508, 13.71, 9.531], [5.61, 5.247, 10.543], [2.657, 7.824, 1.28], [13.895, 4.189, 10.064], [13.293, 5.028, 6.403], [8.454, 9.635, 2.782], [10.963, 1.479, 4.011], [13.797, 11.139, 12.521], [13.066, 8.739, 7.318]], "Sb": [[1.307, 1.11, 9.578], [13.04, 2.858, 7.944], [14.052, 9.771, 5.092], [10.597, 1.675, 11.428], [2.77, 12.755, 4.975], [3.447, 14.205, 0.157], [11.781, 7.723, 3.889], [12.408, 13.139, 7.094], [10.7, 1.507, 1.313], [10.274, 5.592, 2.57], [10.19, 11.255, 13.987], [2.957, 12.089, 10.959], [0.684, 8.022, 8.885], [9.004, 12.033, 11.281], [8.128, 9.341, 10.712], [13.925, 6.634, 13.113], [5.523, 7.68, 4.622], [11.53, 10.531, 8.505], [6.994, 4.258, 4.792], [0.09, 2.278, 14.01], [12.392, 3.932, 1.419], [1.733, 7.771, 4.857], [1.738, 4.698, 13.172], [7.531, 10.278, 8.046], [11.92, 9.234, 12.918], [10.238, 2.761, 8.76], [11.307, 6.853, 6.6], [3.008, 13.539, 8.536], [2.937, 4.393, 7.456], [14.323, 6.614, 2.856]], "Se": [[14.253, 11.427, 10.097], [5.822, 0.676, 3.177], [8.573, 7.461, 13.831], [3.291, 10.975, 3.144], [9.178, 0.274, 5.286], [5.03, 2.745, 10.427], [4.668, 10.332, 9.989], [8.112, 7.793, 4.293], [8.078, 4.688, 11.203], [7.548, 14.139, 0.075], [1.677, 2.191, 7.011], [2.231, 5.355, 1.32], [11.113, 6.679, 9.951], [4.938, 13.743, 11.803], [7.175, 11.527, 3.433], [4.982, 11.399, 6.475], [1.876, 4.358, 10.172], [5.043, 5.56, 12.965], [9.726, 9.74, 6.77]], "Te": [[11.547, 4.932, 13.187], [8.084, 13.44, 8.821], [10.23, 3.928, 4.836], [1.89, 1.177, 2.302], [4.063, 4.129, 4.656], [5.598, 0.647, 6.941], [5.286, 7.038, 1.658], [1.276, 0.024, 12.663], [13.46, 0.793, 5.203], [4.331, 2.434, 14.253], [11.328, 12.032, 3.623], [2.342, 8.482, 12.944], [5.559, 10.53, 13.983], [1.091, 11.645, 6.942], [5.958, 7.834, 7.67], [7.452, 4.418, 7.556], [14.161, 4.068, 4.121], [14.3, 10.312, 1.372], [7.98, 3.604, 0.751]]}}, "structure_relaxed_by_dft": {"cubic_cell_side_angstrom": 14.416, "positions_angstrom": {"Ge": [[3.714, 9.614, 7.737], [3.844, 1.357, 4.63], [6.855, 12.664, 12.758], [5.237, 10.441, 4.372], [12.965, 0.123, 0.397], [10.777, 8.927, 10.629], [1.019, 6.315, 6.941], [12.206, 12.897, 13.182], [5.317, 3.135, 8.133], [7.493, 5.42, 13.482], [1.574, 11.164, 13.837], [0.589, 13.728, 3.572], [12.891, 2.945, 12.014], [7.082, 1.428, 5.092], [11.493, 13.641, 10.945], [13.376, 12.701, 2.037], [13.534, 6.517, 10.438], [10.086, 0.089, 7.712], [6.84, 1.826, 13.604], [4.988, 8.707, 11.865], [10.85, 9.951, 2.091], [7.158, 8.795, 0.828], [7.512, 2.119, 11.117], [13.501, 13.762, 9.493], [5.695, 5.274, 10.642], [2.61, 7.905, 1.247], [13.903, 4.147, 10.07], [13.375, 5.025, 6.478], [8.426, 9.693, 2.784], [10.995, 0.906, 3.826], [13.84, 11.168, 12.546], [13.067, 8.708, 7.372]], "Sb": [[1.3, 1.194, 9.296], [13.014, 2.802, 7.95], [14.012, 9.789, 5.107], [10.599, 1.687, 11.417], [2.675, 12.861, 4.994], [3.435, 14.25, 0.147], [11.676, 7.681, 3.919], [12.462, 13.074, 7.058], [10.734, 1.436, 1.05], [10.231, 5.42, 2.642], [10.21, 11.257, 14.013], [2.854, 12.22, 10.978], [0.701, 8.046, 8.941], [9.052, 12.049, 11.261], [8.15, 9.365, 10.785], [14.074, 6.655, 13.08], [5.467, 7.764, 4.642], [11.489, 10.506, 8.587], [7.304, 4.075, 4.782], [0.168, 2.319, 14.058], [12.309, 3.836, 1.384], [1.65, 7.801, 4.778], [1.877, 4.771, 13.104], [7.504, 10.246, 8.106], [11.964, 9.242, 12.989], [10.246, 2.626, 8.685], [11.323, 6.777, 6.627], [2.969, 13.567, 8.511], [3.074, 4.537, 7.339], [14.24, 6.617, 2.859]], "Se": [[14.333, 11.491, 10.154], [5.84, 0.669, 3.253], [8.7, 7.473, 13.934], [3.221, 11.049, 3.214], [9.003, 14.401, 5.408], [5.048, 2.799, 10.505], [4.623, 10.496, 9.994], [8.066, 7.874, 4.315], [8.157, 4.637, 11.247], [7.561, 14.114, 0.131], [1.742, 2.35, 6.863], [2.223, 5.476, 1.286], [11.164, 6.647, 10.03], [4.968, 13.846, 11.898], [7.1, 11.563, 3.376], [4.999, 11.488, 6.529], [1.841, 4.351, 10.176], [5.175, 5.641, 13.058], [9.712, 9.694, 6.859]], "Te": [[11.647, 4.987, 13.225], [7.954, 13.455, 8.955], [10.333, 3.555, 4.753], [1.911, 1.249, 2.318], [4.152, 4.156, 4.67], [5.504, 0.76, 7.084], [5.258, 7.198, 1.671], [1.501, 0.328, 12.516], [13.686, 0.716, 5.395], [4.435, 2.421, 0.042], [11.334, 12.125, 3.6], [2.333, 8.614, 12.927], [5.597, 10.544, 13.916], [1.024, 11.603, 6.916], [5.833, 7.897, 7.729], [7.422, 4.575, 7.526], [14.17, 4.109, 4.151], [14.262, 10.318, 1.39], [7.963, 3.612, 0.852]]}}, "structure_as_vasp_had_left_it": {"cubic_cell_side_angstrom": 14.429, "positions_angstrom": {"Ge": [[3.702, 9.632, 7.751], [3.843, 1.35, 4.643], [6.859, 12.677, 12.778], [5.245, 10.449, 4.381], [12.988, 0.125, 0.39], [10.782, 8.935, 10.643], [1.02, 6.324, 6.941], [12.215, 12.908, 13.194], [5.325, 3.143, 8.138], [7.505, 5.428, 13.487], [1.585, 11.18, 13.847], [0.591, 13.74, 3.575], [12.906, 2.946, 12.027], [7.09, 1.419, 5.102], [11.497, 13.647, 10.951], [13.391, 12.712, 2.035], [13.547, 6.525, 10.442], [10.09, 0.08, 7.72], [6.851, 1.827, 13.615], [5.003, 8.715, 11.872], [10.862, 9.957, 2.101], [7.169, 8.797, 0.837], [7.529, 2.115, 11.124], [13.512, 13.772, 9.501], [5.702, 5.283, 10.639], [2.621, 7.925, 1.246], [13.912, 4.149, 10.078], [13.382, 5.034, 6.479], [8.437, 9.693, 2.798], [11.01, 0.891, 3.822], [13.854, 11.177, 12.564], [13.078, 8.718, 7.376]], "Sb": [[1.29, 1.197, 9.305], [13.021, 2.801, 7.952], [14.017, 9.8, 5.1], [10.607, 1.687, 11.43], [2.683, 12.879, 5.0], [3.451, 14.263, 0.143], [11.693, 7.697, 3.921], [12.472, 13.075, 7.063], [10.746, 1.436, 1.043], [10.244, 5.429, 2.636], [10.213, 11.265, 14.033], [2.836, 12.23, 10.996], [0.708, 8.059, 8.948], [9.058, 12.052, 11.28], [8.145, 9.366, 10.798], [14.088, 6.67, 13.091], [5.467, 7.765, 4.657], [11.494, 10.52, 8.596], [7.314, 4.072, 4.775], [0.18, 2.331, 14.079], [12.327, 3.839, 1.379], [1.658, 7.818, 4.778], [1.886, 4.784, 13.104], [7.497, 10.262, 8.114], [11.975, 9.243, 13.01], [10.243, 2.626, 8.692], [11.321, 6.789, 6.633], [2.967, 13.577, 8.519], [3.078, 4.539, 7.338], [14.268, 6.622, 2.845]], "Se": [[14.347, 11.496, 10.168], [5.841, 0.658, 3.264], [8.714, 7.481, 13.949], [3.231, 11.064, 3.218], [9.003, 14.396, 5.421], [5.057, 2.801, 10.512], [4.626, 10.517, 10.005], [8.073, 7.873, 4.332], [8.168, 4.644, 11.252], [7.573, 14.128, 0.137], [1.733, 2.352, 6.868], [2.215, 5.497, 1.288], [11.174, 6.654, 10.032], [4.967, 13.86, 11.92], [7.113, 11.57, 3.389], [5.004, 11.503, 6.539], [1.841, 4.341, 10.194], [5.185, 5.66, 13.06], [9.715, 9.696, 6.872]], "Te": [[11.656, 4.995, 13.232], [7.951, 13.464, 8.973], [10.339, 3.557, 4.751], [1.919, 1.252, 2.322], [4.152, 4.156, 4.671], [5.511, 0.759, 7.1], [5.266, 7.195, 1.677], [1.531, 0.358, 12.512], [13.693, 0.718, 5.398], [4.449, 2.429, 0.059], [11.346, 12.144, 3.608], [2.335, 8.622, 12.931], [5.602, 10.551, 13.937], [1.02, 11.619, 6.924], [5.82, 7.904, 7.74], [7.431, 4.59, 7.525], [14.185, 4.114, 4.15], [14.283, 10.323, 1.39], [7.978, 3.621, 0.85]]}}, "notes_on_the_results": {"why_null": "Values of tauc_gap_ev that aren't known to be sound are left out. Values of youngs_modulus_gpa, bulk_modulus_gpa and shear_modulus_gpa that aren't known to be sound are left out."}, "run_times": ["melt and quench on a learned NEP in LAMMPS, and an anneal on PET-MAD-S 1.6, 6 runs (100 atoms): 1,078 to 1,166 s each on 4 vCPUs (AMD EPYC).", "r²SCAN+rVV10 relaxation in our DFT code, 6 runs (100 atoms): 73 to 147 s each on 8 vCPUs (AMD EPYC, Intel Xeon).", "r²SCAN optical spectrum and HSE06 levels in our DFT code, 6 runs (100 atoms): 119 to 280 s each on 16 vCPUs (AMD EPYC)."]}